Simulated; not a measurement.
{"formula": "K2LiInP2", "space_group": "Ibam", "property": "refractive index and optical absorption", "method": {"name": "r²SCAN+rVV10 by independent particles, moved to HSE06's gap, without excitons, local fields, phonons or spin–orbit coupling", "program": "dft", "known_error": "In our tests on 54 crystals with direct gaps over 1.2 eV, it missed the refractive index measured below the gap by 3% on average, while Abbe numbers were about a quarter too high, and absorption near the edge was often only half the measured."}, "notes": ["The onsets share the error of HSE06's gap. In our tests on 150 semiconductors to which it gave 1 to 4 eV, HSE06 missed the measured gap by 0.3 eV on average, and was up to about 1 eV too narrow in ionic ones.", "The remaining notes are on the crystal's structure and ground state.", "The gap in r²SCAN+rVV10 is typically 20 to 30% too narrow, by our tests."], "caution": "The crystal's structure or ground state is in some doubt; see the notes after the results.", "structure": {"cell": {"a": 6.238, "b": 14.913, "c": 6.389}, "sites": [["K", "8j", 0.2331, 0.1757, 0], ["Li", "4a", 0, 0, 0.25], ["In", "4b", 0.5, 0, 0.25], ["P", "8j", 0.2397, 0.4035, 0]], "relaxed_in": "r²SCAN+rVV10", "starting_structure": "a calculated one, made by putting other elements into a structure from the Materials Project or the Crystallography Open Database and relaxing it with the learned potential PET-OMat"}, "values": {"refractive_index_at_long_wavelengths": 2.56, "electronic_permittivity": 6.54, "refractive_index_at_589_nm": 2.93, "refractive_index_at_589_nm_by_polarisation": {"along a": 2.94, "along b": 2.8, "along c": 3.03}, "birefringence_at_long_wavelengths": 0.147, "birefringence_at_589_nm": 0.231, "abbe_number": null, "onset_of_direct_absorption_at_1_per_μm_eV": 2.24, "onset_above_band_gap_eV": 0.17, "onset_of_direct_absorption_at_10_per_μm_eV": 2.76, "direct_absorption_at_589_nm_per_μm": 0, "efficiency_of_an_ideal_solar_cell_0.5_μm_thick_by_direct_absorption_percent": 16.8}, "ground_state": {"method": "r²SCAN+rVV10", "program": "dft", "energy_above_hull_meV_per_atom": 19, "magnetic_order": "none"}, "notes_on_the_results": {"notes": ["Every transition is moved up by 0.31 eV, which makes the least direct gap 2.11 eV, as in HSE06. The band gap in HSE06 is 2.07 eV, and without phonons nothing is absorbed between the two.", "The transition across r²SCAN+rVV10's least direct gap, at Γ, is allowed: its Kane energy 2|p|²/m is 2.18 eV, as a mean over polarisations (6.6 along a, 0.00 along b and 0.00 along c). Another strong transition lies only 0.14 eV higher, and isn't counted.", "Some polarisation reaches 1 per μm at 2.13 eV, and at 2.49 eV all of them do, a spread of 0.35 eV. By axis, it is first reached at 2.13 eV along a, 2.49 eV along b and 2.26 eV along c.", "Up to 9 eV, the mean ε₂, smoothed by 0.1 eV, has a peak of 12 at 4.8 eV.", "The mean index rises by 0.3798 from 656 to 486 nm, for an Abbe number of 5.1, which doesn't count, since the crystal absorbs at or near those wavelengths.", "Sunlight (AM1.5G) offers 13.1 mA/cm² above the band gap of 2.07 eV, of which a film 500 nm thick on a mirror, with no reflection at its front, absorbs 10.4. With only the radiative loss of a perfect absorber with that gap, a film's efficiency would be 16.8%.", "The remaining notes are on the crystal's structure and ground state.", "The crystal lies 19 meV per atom above another structure of this formula, one built by analogy with a form of K₂LiInAs₂, in space group Cmce."]}, "run_times": {"this_property": ["HSE06 single point with band energies (12 atoms, 32 k-points, bands at 4 k-points): 15 s on 16 vCPUs (Intel Xeon).", "r²SCAN+rVV10 single point with independent-particle optics (12 atoms, 64 k-points, 99 bands, k·p interpolation between the k-points): 56 s on 4 vCPUs (Intel Xeon).", "r²SCAN+rVV10 single point with independent-particle optics (12 atoms, 64 k-points, 1 k-point for the optics, 22 empty bands): 19 s on 4 vCPUs (AMD EPYC).", "Together these used 9.0 vCPU-minutes."]}}